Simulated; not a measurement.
{"formula": "Sc2Hf3TiN6", "space_group": "C2/m", "property": "orbital make-up of the electronic states", "method": {"name": "r²SCAN, with Löwdin's projections of the states", "program": "our DFT code", "known_error": "In our tests on 61 crystals, our DFT code and VASP agreed within 0.05 eV on a centre and 1 point on a share nine times in ten, but another choice of orbitals often changes a share by 10 to 60% of itself, and typically moves a centre by 0.1 eV, or by 0.3 for an early metal's d and 0.7 for a metal's p."}, "notes": ["Our DFT code projects the states on free atoms' orbitals, made orthogonal by Löwdin's method, and our own script averages over energy, so counts and shares are approximate.", "A shell's centre is the mean energy of the middle 80% of its filled states, over all its element's atoms, and its marks are the means around their 10% and 90% points. Its count includes its share of the bonds, so a formally empty shell has one too.", "What a shell has below the lowest energy that is counted, as in the 2s bands of N, O and F, is left out, so its count can be short.", "Energies are from the Fermi level, and states are counted down to −12 eV. A shell may have gaps between its marks, so its centre is a mean and needn't be a level. Weight in a distant band can pull a mark far out, and the centre too.", "Densities of states are of both spins, and are converged to about 5%, except beside narrow peaks and in dips. Those at the Fermi level are averaged over about 0.1 eV, so beside a steep edge they take in its tail.", "The rest of the states lies in shells that aren't named, such as most elements' outer s, or in no orbital, as between the atoms. Most metals' empty p shells aren't projected on, so their neighbours' counts and shares take in part of that weight.", "The d shell of Sc is wide enough to take in part of the neighbours' states, so its weight in the filled states and at the Fermi level can be too high.", "These states are calculated without spin–orbit coupling, which would split Hf 5d."], "values": {"filled_shells": {"Sc 3d": {"electrons_per_atom": 1.6, "centre_eV": -4.29, "lower_mark_eV": -6.6, "upper_mark_eV": -0.7}, "Hf 5d": {"electrons_per_atom": 2.3, "centre_eV": -4.96, "lower_mark_eV": -7.1, "upper_mark_eV": -0.9}, "Ti 3d": {"electrons_per_atom": 2.5, "centre_eV": -3.22, "lower_mark_eV": -6.3, "upper_mark_eV": -0.2}, "N 2p": {"electrons_per_atom": 4.2, "centre_eV": -5.24, "lower_mark_eV": -6.9, "upper_mark_eV": -3.7}}, "states_at_the_fermi_level_per_eV_per_atom": 0.27, "mean_states_per_eV_per_atom_in_ranges_from_the_fermi_level": {"−1.5 to 0 eV": 0.18, "−0.3 to 0 eV": 0.25, "0 to 0.3 eV": 0.31, "0 to 1.5 eV": 0.39}, "shares_at_the_fermi_level_percent": {"Ti 3d": 36, "Hf 5d": 30, "Sc 3d": 18, "N 2p": 14, "the rest": 3}, "states_at_the_fermi_level_per_eV_per_atom_of_its_element": {"Sc 3d": 0.3, "Hf 5d": 0.32, "Ti 3d": 1.15, "N 2p": 0.073}}, "structure": {"cell": {"a": 13.783, "b": 3.166, "c": 6.318, "beta": 103.02}, "sites": [["Sc", "4i", 0.3349, 0, 0.1699], ["Hf", "2a", 0, 0, 0], ["Hf", "4i", 0.3351, 0, 0.6638], ["Ti", "2c", 0, 0, 0.5], ["N", "4i", 0.1656, 0, 0.0865], ["N", "4i", 0.1663, 0, 0.582], ["N", "4i", 0.4994, 0, 0.7483]], "relaxed_in": "r²SCAN", "starting_structure": "a calculated one from the Alexandria database"}, "ground_state": {"method": "r²SCAN", "program": "our DFT code", "energy_above_hull_meV_per_atom": 21, "magnetic_order": "none"}, "notes_on_the_results": {"notes": ["Within 1.5 eV of the Fermi level the density of states, per eV and atom and averaged over about 0.1 eV, is highest (0.60) at the upper end of that range. Within 1.5 eV of the Fermi level it is lowest (0.099) at the lower end of that range."]}, "run_times": {"this_property": ["Our DFT code, r²SCAN single point with density of states (12 atoms, 864 k-points, 4,851-point k-mesh for the density of states): 89 s on 16 vCPUs (AMD EPYC)."]}}